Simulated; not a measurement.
{"formula": "C14H6CoKN2O8", "space_group": "I4_1/a", "property": "electric field gradients and quadrupole couplings", "method": {"name": "r²SCAN+rVV10", "program": "dft", "known_error": "In our tests on 74 crystals, 83 quadrupole couplings of various elements lay typically 10% from the measured ones, and within 25% four times in five, though small ones can be far off."}, "notes": ["The gradients are for atoms at rest. Vzz is the tensor's principal value of largest size. A coupling is the size of eQVzz/h, for the isotope's tabulated quadrupole moment Q (Stone, IAEA, INDC(NDS)-0833, 2021). A site's number counts its element's sites in the structure's order.", "Our tests had no ²H, and no ¹⁴N in a molecule. Where water or a CH₃, NH₃ or NH₄ group turns, a measured coupling is an average, and can be far smaller.", "The remaining notes are on the crystal's structure and ground state.", "The gap in r²SCAN+rVV10 is typically 20 to 30% too narrow, by our tests."], "caution": "Some of these results are doubtful; see the notes after them.", "structure": {"origin_choice": 2, "cell": {"a": 6.816, "c": 28.42}, "sites": [["K", "4a", 0, 0.25, 0.125], ["Co", "4b", 0, 0.25, 0.625], ["C", "8e", 0, 0.25, 0.4655], ["C", "16f", 0.0648, 0.0907, 0.7114], ["C", "16f", 0.0659, 0.0844, 0.7602], ["C", "16f", 0.1399, 0.4431, 0.3233], ["O", "16f", 0.041, 0.029, 0.9392], ["O", "16f", 0.1198, -0.0031, 0.633], ["N", "8e", 0, 0.25, 0.5606], ["H", "8e", 0, 0.25, 0.4273], ["H", "16f", 0.1208, 0.4546, 0.2222]], "relaxed_in": "r²SCAN+rVV10", "starting_structure": "a measured one from the Crystallography Open Database"}, "values": {"sites": {"K": {"Vzz_1e21_V_per_m2": -0.73, "asymmetry": 0.0, "isotope": "39K", "quadrupole_coupling_size_MHz": 1.07, "highest_NQR_line_MHz": 0.534}, "Co": {"Vzz_1e21_V_per_m2": -9.15, "asymmetry": 0.0, "Vzz_axis": "along c (towards a neighbouring N)", "isotope": "59Co", "quadrupole_coupling_size_MHz": 92.9, "highest_NQR_line_MHz": 19.9}, "C1": {"Vzz_1e21_V_per_m2": 3.79, "asymmetry": 0.15}, "C2": {"Vzz_1e21_V_per_m2": -2.35, "asymmetry": 0.91}, "C3": {"Vzz_1e21_V_per_m2": 3.65, "asymmetry": 0.25}, "C4": {"Vzz_1e21_V_per_m2": 3.23, "asymmetry": 0.55}, "O1": {"Vzz_1e21_V_per_m2": -13.6, "asymmetry": 0.26, "isotope": "17O", "quadrupole_coupling_size_MHz": 8.44, "highest_NQR_line_MHz": 2.5}, "O2": {"Vzz_1e21_V_per_m2": 11.1, "asymmetry": 0.28, "isotope": "17O", "quadrupole_coupling_size_MHz": 6.89, "highest_NQR_line_MHz": 2.04}, "N": {"Vzz_1e21_V_per_m2": -5.05, "asymmetry": 0.22, "isotope": "14N", "quadrupole_coupling_size_MHz": 2.5, "highest_NQR_line_MHz": 2.01}, "H1": {"Vzz_1e21_V_per_m2": 2.71, "asymmetry": 0.05, "isotope": "2H", "quadrupole_coupling_size_MHz": 0.187, "highest_NQR_line_MHz": 0.143}, "H2": {"Vzz_1e21_V_per_m2": 2.72, "asymmetry": 0.04, "isotope": "2H", "quadrupole_coupling_size_MHz": 0.188, "highest_NQR_line_MHz": 0.143}}}, "ground_state": {"method": "r²SCAN+rVV10", "program": "dft", "energy_above_hull_meV_per_atom": 175, "magnetic_order": "none"}, "notes_on_the_results": {"notes": ["By Löwdin's projections, Co's d orbitals hold 7.33 electrons, and dxy + dx²−y² − (dxz + dyz)/2 − dz² is −0.05, with z along the axis of Vzz. These counts move charge from anions to cations, so they compare only between sites with like neighbours, and to about 0.03 electron. A positive imbalance makes Vzz more positive, but uneven p orbitals, which aren't counted, often outweigh it.", "Where the asymmetry is near 1, Vzz's sign and axis say little."]}, "run_times": {"this_property": ["r²SCAN+rVV10 single point with electric field gradients (64 atoms, 64 k-points): 28 s on 16 vCPUs (AMD EPYC).", "r²SCAN+rVV10 single point (64 atoms, 64 k-points): 43 s on 16 vCPUs (AMD EPYC).", "Together these used 19 vCPU-minutes."]}}